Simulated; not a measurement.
{"formula": "La2Pt3Ge4Si", "space_group": "P-4m2", "property": "Bader charges", "method": {"name": "r²SCAN, with Bader's analysis of the density", "program": "our DFT code", "known_error": "In our tests on over 100 crystals, our DFT code's and VASP's mean charges of an element differed by 0.01 e in the median, and by about 0.3 e at most, in perchlorates, where our DFT code's match a calculation with all the electrons."}, "notes": ["Sites are numbered by element in the order of the structure's list, and are given only where an element's atoms differ by 0.05 e or more.", "A Bader charge is not an oxidation state: in a salt it's usually smaller, and in an alloy it also counts how the atoms share the space.", "Our own script averages the atoms' charges, and gives any maximum of the density on a bond between two like atoms of a non-metal or metalloid to those atoms.", "Electrons between the atoms, as in an electride, count as an atom's unless the density has a maximum there.", "The values leave out spin–orbit coupling."], "structure": {"cell": {"a": 4.418, "c": 9.997}, "sites": [["La", "2g", 0, 0.5, 0.2514], ["Pt", "1a", 0, 0, 0], ["Pt", "2g", 0, 0.5, 0.6214], ["Ge", "1c", 0.5, 0.5, 0.5], ["Ge", "1d", 0, 0, 0.5], ["Ge", "2g", 0, 0.5, 0.8686], ["Si", "1b", 0.5, 0.5, 0]], "relaxed_in": "r²SCAN", "starting_structure": "a calculated one from the Alexandria database"}, "values": {"mean_charges_e": {"La": 1.62, "Pt": -1.23, "Ge": 0.15, "Si": -0.16}, "charges_of_unlike_sites_e": {"Pt1": -1.12, "Pt2": -1.28, "Ge1": 0.28, "Ge2": 0.29, "Ge3": 0.02}, "mean_basin_volumes_Å3": {"La": 21.2, "Pt": 23.3, "Ge": 16.2, "Si": 18.2}}, "ground_state": {"method": "r²SCAN", "program": "our DFT code", "energy_above_hull_meV_per_atom": 74, "magnetic_order": "none"}, "run_times": {"this_property": ["Our DFT code, r²SCAN single point with Bader charges (10 atoms, 432 k-points): 41 s on 4 vCPUs (AMD EPYC)."]}}